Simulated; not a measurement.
{"step": "Cu(dmap)2* + H* → Cu(dmap)* + Hdmap*", "abbreviations": {"Hdmap": "1-dimethylamino-2-propanol, C5H13NO", "dmap": "1-dimethylamino-2-propoxide, C5H12NO"}, "face": "Cu(111)", "about": "Part of a network of reactions for the thermal atomic layer deposition of Cu on itself. The slab was cut from the crystal at rev-vdW-DF2's lattice (a = 3.608 Å), and is 6.2 Å thick, with its lowest 50% of atoms held. In rev-vdW-DF2's tests of this slab with Cl, CO and an adatom, a finer k-mesh than the energies' moved an energy of adsorption by up to 0.02 eV (1.4%), a wider cell (where the site was the same) by 0.03 eV (2.2%), and more held layers by 0.04 eV (3.0%), where the percentages are of those energies' mean size.", "method": "Plane-wave PAW DFT in our DFT code. rev-vdW-DF2 made the structures and vibrations, from starts that learned potentials proposed, and r²SCAN+rVV10, optB88-vdW and RPBE are single points on those structures. optB88-vdW is close kin to rev-vdW-DF2, so their agreement shows little, and RPBE has no dispersion, so it binds large fragments too weakly. A star marks what is adsorbed. Each fragment is alone in its cell on a clean face, where a film that grows is crowded and rough. Energies are electronic, with no zero-point energy unless they say so. The slab is Cu100, with its lowest 50 atoms held, in a cell of 1.41 nm² by 25 Å, with a dipole correction. Its k-mesh is 2×2 shifted for structures and 3×3 shifted for energies, which are extrapolated from a Gaussian smearing of 0.2 eV. Each energy had a search for lower electronic states. rev-vdW-DF2's also tested for a magnet, and the other methods have spin only where it found one. Wavenumbers are with the slab held still, so by the reduced mass the stretch of a bond to one of its atoms is too low, by up to about half where that atom is much the lighter. Reactants and products are each at their lowest found, and apart, from runs that aren't among those timed here. For a metal complex that any cycle doses, a whole silane, H2, O2, O3 and N2O, that is only among the forms in which it lands from the gas. Atoms count as bonded within 1.22 times the sum of their covalent radii plus 0.1 Å, and hollows of different stacking aren't told apart.", "search": "The learned potential PET-MAD began 64 scans, and refined the lowest. Another learned potential climbed from 32 copies of the lowest tops. DFT tried 1 of the lowest paths, and a lower one may exist. Moves between sites and conformers are taken to be faster than the step. One calculator jumped between all these structures, which is the likely cause of any warning on its trajectory's energy.", "known_errors": ["Against 15 barriers of small molecules on Ru, Rh, Ir and NiAl, derived from measurements (three are those of functionals that match molecular beams, one of them RPBE), the mean absolute error was 0.41 eV (46% of the mean size) in rev-vdW-DF2, 0.50 (55%) in r²SCAN+rVV10, 0.35 (39%) in optB88-vdW and 0.16 (18%) in RPBE. On average rev-vdW-DF2 put the 7 from the gas 0.56 eV (77%) too low, the 5 splittings on the surface 0.29 eV (31%) too low and the 3 recombinations 0.28 eV (22%) too high. In rev-vdW-DF2, 29 differences between them of over 0.2 eV (0.87 on average) were 58% off, and 86% had the right sign. So rev-vdW-DF2 missed our pass mark (0.2 eV and 25%, with differences under 50% off and 85% right in sign). RPBE met it. Trends between faces are barely tested. No measured case had a halogen, a precursor or a large ligand, or was on Mo or a silicide.", "In all 26 whole reactions that were checked against tabulated enthalpies (of metal halides, carbonyls and RuO₄), all four methods put the way from the gaseous precursor to the film too far uphill, by a mean 1.6 to 1.9 eV a molecule (47% to 57% of the mean size). Their spread doesn't show this error, and how it's shared among the steps is unknown.", "A random 162 steps were searched again on PET-MAD alone, about three times as hard and from another seed. In rev-vdW-DF2 its top was over 0.1 eV lower (about 14% of a typical barrier) in 24, and that much higher in 11. Only 10 of the lower ones were converged saddles that lead to the products, and those were at most 0.5 eV lower.", "As a test of the program alone, VASP made r²SCAN+rVV10 single points on the same structures for 1099 steps of smaller fragments without spin. Its barriers differed from our DFT code's by a mean 0.004 eV (0.6% of their mean size), and by at most 0.03."], "outcome": "The top is a saddle that was converged on DFT's forces, with a negative curvature along its mode. DFT relaxations from its two sides gave the structures before and after it. Those could stop at 0.05 eV/Å, so either may be a shelf and no true minimum. It's the highest point of a path of several stages, not all of which DFT followed.", "top_above_the_reactants_eV": {"rev-vdW-DF2": 0.75, "r²SCAN+rVV10": 0.9, "optB88-vdW": 0.77, "RPBE": 0.86, "range": "0.15 eV, 18% of their mean size (0.15 eV without RPBE)"}, "reaction_energy_eV": {"rev-vdW-DF2": -0.18, "r²SCAN+rVV10": -0.1, "optB88-vdW": -0.13, "RPBE": -0.28, "range": "0.18 eV, 104% of their mean size (0.08 eV without RPBE)", "signs": "agree"}, "rates": {"about": "By transition-state theory, at kT/h over the highest in free energy of the top and the two sides, with no tunnelling, diffusion or count of equivalent paths. Where two fragments meet, a constant is per site, and is to be multiplied by both coverages. The adsorbate's atoms vibrate harmonically on a rigid slab, with imaginary modes and those under 50 cm⁻¹ raised to that, which understates the entropy of what is loosely bound.", "°C": [200, 300, 400], "forward": {"rev-vdW-DF2_zero_point_change_to_the_top_eV": -0.08, "rev-vdW-DF2_prefactor_over_the_top_at_300_°C_per_s": "1.5e+13", "log10_rate_constant_per_s": {"rev-vdW-DF2": [6.0, 7.3, 8.2], "r²SCAN+rVV10": [4.3, 5.9, 7.1], "optB88-vdW": [5.6, 7.0, 8.0], "RPBE": [4.8, 6.3, 7.4], "range": [1.7, 1.4, 1.1], "range_without_RPBE": [1.7, 1.4, 1.1]}}, "backward": {"rev-vdW-DF2_zero_point_change_to_the_top_eV": -0.23, "rev-vdW-DF2_prefactor_over_the_top_at_300_°C_per_s": "2.1e+12", "log10_rate_constant_per_s": {"rev-vdW-DF2": [4.9, 6.2, 7.2], "r²SCAN+rVV10": [4.1, 5.5, 6.6], "optB88-vdW": [5.1, 6.4, 7.3], "RPBE": [2.6, 4.3, 5.5], "range": [2.5, 2.1, 1.8], "range_without_RPBE": [1.0, 0.9, 0.7]}}}, "in_rev-vdW-DF2": {"apart": {"Cu(dmap)2*": "Cu to 2 Cu; O to 1 Cu (×2)", "H*": "H to 3 Cu", "Cu(dmap)*": "Cu to 4 Cu; O to 3 Cu", "Hdmap*": "N to 1 Cu"}, "along_the_path": {"before": {"eV_against_the_top_on_the_structures_mesh": -0.74, "parting_Cu1–O8_Å": 1.91, "forming_O8–H40_Å": 3.13, "bonded": "Cu to 2 Cu; O to 1 Cu (×2); H to 3 Cu"}, "top": {"eV_against_the_top_on_the_structures_mesh": 0.0, "parting_Cu1–O8_Å": 1.95, "forming_O8–H40_Å": 1.49, "bonded": "Cu to 3 Cu; O to 1 Cu; H to 1 Cu"}, "after": {"eV_against_the_top_on_the_structures_mesh": -0.67, "parting_Cu1–O8_Å": 2.2, "forming_O8–H40_Å": 0.99, "bonded": "Cu to 3 Cu; O to 1 Cu"}}, "at_the_top": {"bonds_to_the_slab_Å": {"Cu1–Cu(s)": [2.46, 2.65, 2.83], "O27–Cu(s)": [2.05], "H40–Cu(s)": [1.83]}, "own_bonds_Å": {"C2–C6": 1.52, "Cu1–O8": 1.95, "C6–O8": 1.43, "C6–C9": 1.54, "C9–N12": 1.47, "N12–C13": 1.47, "N12–C17": 1.47, "C21–C25": 1.52, "Cu1–O27": 1.93, "C25–O27": 1.43, "C25–C28": 1.53, "Cu1–N31": 2.26, "C28–N31": 1.47, "N31–C32": 1.47, "N31–C36": 1.47}, "bader_charge_e": -0.32, "bader_charges_e": {"Cu1": 0.64, "C2": 0.03, "C6": 0.49, "O8": -0.99, "C9": 0.31, "N12": -0.93, "C13": 0.29, "C17": 0.3, "C21": 0.01, "C25": 0.51, "O27": -1.04, "C28": 0.31, "N31": -0.96, "C32": 0.32, "C36": 0.31}, "work_function_eV": {"clean": 5.04, "with_it": 3.64}, "d_band_centre_of_the_bonded_atoms_when_clean_eV": -2.45, "largest_move_of_a_slab_atom_Å": 0.23, "wavenumbers_cm-1": "1057i 35 42 48 55 59 67 90 96 103 108 128 146 156 167 172 185 203 209 223 242 252 257 263 275 288 289 308 351 375 391 401 416 421 450 473 507 524 528 560 698 821 824 831 835 852 890 897 909 918 1001 1012 1012 1022 1036 1048 1069 1077 1080 1081 1104 1111 1144 1145 1157 1175 1226 1244 1253 1255 1281 1286 1302 1309 1338 1342 1346 1352 1382 1384 1401 1402 1414 1416 1417 1421 1424 1426 1427 1428 1435 1437 1438 1444 1448 1452 2673 2824 2836 2846 2850 2855 2857 2866 2887 2889 2927 2931 2954 2958 2960 2967 2989 2997 2999 3001 3007 3010 3016 3034", "structure_Å": "Cu1 0.00 0.00 2.11; C2 -3.27 -1.64 4.03; H3 -2.60 -1.68 4.90; H4 -3.36 -2.65 3.61; H5 -4.27 -1.32 4.38; C6 -2.75 -0.68 2.96; H7 -3.49 -0.67 2.13; O8 -1.52 -1.18 2.45; C9 -2.59 0.77 3.44; H10 -2.83 0.85 4.53; H11 -1.54 1.07 3.33; N12 -3.41 1.75 2.70; C13 -4.83 1.58 3.04; H14 -4.98 1.71 4.14; H15 -5.43 2.32 2.51; H16 -5.18 0.58 2.75; C17 -2.98 3.10 3.08; H18 -3.08 3.26 4.17; H19 -3.60 3.85 2.56; H20 -1.93 3.26 2.78; C21 3.39 2.21 3.17; H22 4.08 1.78 2.43; H23 3.91 2.26 4.14; H24 3.13 3.23 2.86; C25 2.14 1.35 3.29; H26 1.51 1.77 4.10; O27 1.35 1.38 2.09; C28 2.49 -0.10 3.63; H29 3.09 -0.50 2.79; H30 3.10 -0.15 4.55; N31 1.27 -0.92 3.74; C32 0.59 -0.71 5.02; H33 0.34 0.35 5.16; H34 1.23 -1.04 5.87; H35 -0.34 -1.30 5.03; C36 1.54 -2.34 3.54; H37 0.59 -2.89 3.52; H38 2.05 -2.49 2.58; H39 2.18 -2.76 4.35; H40 -1.78 -2.01 1.24; Cu(s) -1.75 -0.67 -0.01; Cu(s) -0.56 1.52 0.00; Cu(s) 0.80 -0.73 -0.10; Cu(s) 2.04 1.52 0.16"}}, "notes": ["Whatever has over nine atoms other than H is in a wider cell than the rest. Each energy is taken against its own cell's clean slab."], "run_times": ["a search for a fragment's poses with the learned potential PET-MAD (139 atoms): 3,392 s on 16 vCPUs (Intel Xeon).", "a search for a step's saddles with the learned potential PET-MAD (140 atoms): 5,946 s on 16 vCPUs (AMD EPYC).", "rev-vdW-DF2 search for a saddle and its ends in our DFT code, with the learned potential PET-MAD choosing the steps (140 atoms): 1,311 s on 16 vCPUs (AMD EPYC).", "rev-vdW-DF2 relaxation of a slab in our DFT code (100 atoms): 52 s on 16 vCPUs (AMD EPYC).", "rev-vdW-DF2 single point on a slab in our DFT code, with a search for lower electronic states, 3 runs (100 to 140 atoms): 39 to 916 s each on 16 vCPUs (AMD EPYC, Intel Xeon).", "r²SCAN+rVV10 single point on a slab in our DFT code, with a search for lower electronic states, 2 runs (100 to 140 atoms): 264 to 588 s each on 16 vCPUs (AMD EPYC, Intel Xeon).", "optB88-vdW single point on a slab in our DFT code, with a search for lower electronic states, 2 runs (100 to 140 atoms): 194 to 230 s each on 16 vCPUs (Intel Xeon).", "RPBE single point on a slab in our DFT code, with a search for lower electronic states, 2 runs (100 to 140 atoms): 118 to 340 s each on 16 vCPUs (Intel Xeon).", "searches for saddles and their ends with a learned potential, and not DFT (140 atoms): 24 s on one shared H100.", "rev-vdW-DF2 force constants of an adsorbate by finite differences in our DFT code, 7 runs (140 atoms): 1,008 to 3,471 s each on 16 vCPUs (AMD EPYC, Intel Xeon)."]}